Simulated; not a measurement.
{"formula": "EuYSi4N7", "space_group": "P6_3mc", "property": "infrared spectrum", "method": {"name": "r²SCAN, from the harmonic vibrations at Γ and the Born charges, with those charges from Berry phases, and with the electronic permittivity in HSE06", "program": "dft", "known_error": "In our tests of r²SCAN on 200 measured infrared and Raman lines of 41 crystals, half of the frequencies were within 1.6% and nine in ten within 7%, soft ones worst, but no intensity was compared with a measurement; none of those tests was on a magnet."}, "notes": ["In our tests HSE06's electronic permittivity was 5% below the measured one in MnO, but 20 and 51% above it in two compounds of Eu.", "By symmetry, the optical modes are 13E2, seen in Raman spectra alone; 9A1 + 12E1, seen in both Raman and infrared spectra; and 3A2 + 10B1 + 3B2, seen in neither.", "Only a few kinds of bond are examined in naming a mode's motion, so it may also stretch others.", "The lines are at their harmonic, transverse frequencies, and a negative one is imaginary. Stability away from Γ wasn't calculated. Intensities are areas, averaged over directions and for a mole of the formula as it's written. A relative one has the largest as 100, and is null where symmetry forbids the line. Brackets give the direction of the field that is absorbed. Only the main shares of the kinetic energy are given.", "The remaining notes are on the crystal's structure and ground state.", "r²SCAN can make the volume of a compound of divalent Eu 5% too small.", "r²SCAN puts europium's filled 4f states too high, so the real gap may be much wider than r²SCAN's.", "r²SCAN can choose the wrong magnetic order, or give one to a crystal that really has none."], "caution": "Some of these results are doubtful; see the notes after them.", "structure": {"cell": {"a": 6.009, "c": 9.809}, "sites": [["Eu", "2b", "1/3", "2/3", 0], ["Y", "2b", "1/3", "2/3", 0.3672], ["Si", "2a", 0, 0, 0.4431], ["Si", "6c", 0.1736, 0.8264, 0.6764], ["N", "2a", 0, 0, 0.2526], ["N", "6c", 0.1527, 0.8473, 0.5037], ["N", "6c", 0.4886, 0.5114, 0.7276]], "relaxed_in": "r²SCAN", "starting_structure": "a calculated one from the Materials Project"}, "values": {"infrared_active_lines": 21, "strongest_line_cm-1": null, "as_calculated_for_the_unstable_structure": {"strongest_line_cm-1": 805, "its_intensity_km_per_mol": 3553, "total_intensity_km_per_mol": 16637, "highest_polar_longitudinal_frequency_cm-1": 1072, "lines": [{"frequency_cm-1": -92, "symmetry": "B2", "relative_intensity": null, "raman_active": false, "kinetic_energy": "N 87%"}, {"frequency_cm-1": 29, "symmetry": "A2", "relative_intensity": null, "raman_active": false, "kinetic_energy": "N 87%"}, {"frequency_cm-1": 58, "symmetry": "E2", "relative_intensity": null, "raman_active": true, "kinetic_energy": "Eu 98%"}, {"frequency_cm-1": 74, "symmetry": "E1 (⊥ c)", "relative_intensity": 7, "raman_active": true, "kinetic_energy": "Eu 65%, N 16%"}, {"frequency_cm-1": 81, "symmetry": "B1", "relative_intensity": null, "raman_active": false, "kinetic_energy": "Eu 97%"}, {"frequency_cm-1": 85, "symmetry": "A1 (∥ c)", "relative_intensity": 4, "raman_active": true, "kinetic_energy": "Eu 65%, N 15%"}, {"frequency_cm-1": 132, "symmetry": "E2", "relative_intensity": null, "raman_active": true, "kinetic_energy": "Y 42%, N 36%, Si 22%"}, {"frequency_cm-1": 173, "symmetry": "E2", "relative_intensity": null, "raman_active": true, "kinetic_energy": "Si 35%, N 32%, Y 32%"}, {"frequency_cm-1": 186, "symmetry": "E1 (⊥ c)", "relative_intensity": 3, "raman_active": true, "kinetic_energy": "N 65%, Si 17%, Y 17%"}, {"frequency_cm-1": 212, "symmetry": "B1", "relative_intensity": null, "raman_active": false, "kinetic_energy": "Y 89%"}, {"frequency_cm-1": 220, "symmetry": "E1 (⊥ c)", "relative_intensity": 10, "raman_active": true, "kinetic_energy": "Y 49%, N 39%"}, {"frequency_cm-1": 240, "symmetry": "A1 (∥ c)", "relative_intensity": 8, "raman_active": true, "kinetic_energy": "Y 72%"}, {"frequency_cm-1": 250, "symmetry": "E2", "relative_intensity": null, "raman_active": true, "kinetic_energy": "N 72%"}, {"frequency_cm-1": 288, "symmetry": "E2", "relative_intensity": null, "raman_active": true, "kinetic_energy": "Si 69%, N 27%"}, {"frequency_cm-1": 291, "symmetry": "B1", "relative_intensity": null, "raman_active": false, "kinetic_energy": "Si 51%, N 46%"}, {"frequency_cm-1": 333, "symmetry": "E1 (⊥ c)", "relative_intensity": 16, "raman_active": true, "kinetic_energy": "Si 80%, N 20%"}, {"frequency_cm-1": 337, "symmetry": "A2", "relative_intensity": null, "raman_active": false, "kinetic_energy": "Si 60%, N 40%"}, {"frequency_cm-1": 338, "symmetry": "B2", "relative_intensity": null, "raman_active": false, "kinetic_energy": "Si 59%, N 41%"}, {"frequency_cm-1": 385, "symmetry": "E2", "relative_intensity": null, "raman_active": true, "kinetic_energy": "N 58%, Si 42%"}, {"frequency_cm-1": 394, "symmetry": "E1 (⊥ c)", "relative_intensity": 40, "raman_active": true, "kinetic_energy": "N 67%, Si 30%"}, {"frequency_cm-1": 426, "symmetry": "B1", "relative_intensity": null, "raman_active": false, "kinetic_energy": "Si 77%, N 21%"}, {"frequency_cm-1": 433, "symmetry": "A1 (∥ c)", "relative_intensity": 25, "raman_active": true, "kinetic_energy": "N 68%, Si 32%"}, {"frequency_cm-1": 443, "symmetry": "E1 (⊥ c)", "relative_intensity": 0, "raman_active": true, "kinetic_energy": "Si 51%, N 48%"}, {"frequency_cm-1": 451, "symmetry": "E2", "relative_intensity": null, "raman_active": true, "kinetic_energy": "N 49%, Si 45%"}, {"frequency_cm-1": 503, "symmetry": "E1 (⊥ c)", "relative_intensity": 8, "raman_active": true, "kinetic_energy": "N 62%, Si 36%"}, {"frequency_cm-1": 516, "symmetry": "B1", "relative_intensity": null, "raman_active": false, "kinetic_energy": "N 79%, Si 20%"}, {"frequency_cm-1": 522, "symmetry": "E2", "relative_intensity": null, "raman_active": true, "kinetic_energy": "N 63%, Si 36%"}, {"frequency_cm-1": 544, "symmetry": "E2", "relative_intensity": null, "raman_active": true, "kinetic_energy": "N 88%", "motion": "stretches Si–N"}, {"frequency_cm-1": 572, "symmetry": "A1 (∥ c)", "relative_intensity": 4, "raman_active": true, "kinetic_energy": "Si 75%, N 23%"}, {"frequency_cm-1": 577, "symmetry": "E1 (⊥ c)", "relative_intensity": 28, "raman_active": true, "kinetic_energy": "N 82%, Si 17%", "motion": "stretches Si–N"}, {"frequency_cm-1": 600, "symmetry": "A1 (∥ c)", "relative_intensity": 5, "raman_active": true, "kinetic_energy": "Si 77%, N 22%", "motion": "stretches Si–N"}, {"frequency_cm-1": 637, "symmetry": "B1", "relative_intensity": null, "raman_active": false, "kinetic_energy": "Si 77%, N 23%", "motion": "stretches Si–N"}, {"frequency_cm-1": 680, "symmetry": "A1 (∥ c)", "relative_intensity": 30, "raman_active": true, "kinetic_energy": "N 82%, Si 18%", "motion": "stretches Si–N"}, {"frequency_cm-1": 711, "symmetry": "B1", "relative_intensity": null, "raman_active": false, "kinetic_energy": "N 82%, Si 18%", "motion": "stretches Si–N"}, {"frequency_cm-1": 753, "symmetry": "E1 (⊥ c)", "relative_intensity": 4, "raman_active": true, "kinetic_energy": "N 73%, Si 27%", "motion": "stretches Si–N"}, {"frequency_cm-1": 763, "symmetry": "E2", "relative_intensity": null, "raman_active": true, "kinetic_energy": "N 63%, Si 37%", "motion": "stretches Si–N"}, {"frequency_cm-1": 798, "symmetry": "A1 (∥ c)", "relative_intensity": 41, "raman_active": true, "kinetic_energy": "N 75%, Si 25%", "motion": "stretches Si–N"}, {"frequency_cm-1": 805, "symmetry": "E1 (⊥ c)", "relative_intensity": 100, "raman_active": true, "kinetic_energy": "N 50%, Si 50%", "motion": "stretches Si–N"}, {"frequency_cm-1": 810, "symmetry": "B1", "relative_intensity": null, "raman_active": false, "kinetic_energy": "N 88%"}, {"frequency_cm-1": 814, "symmetry": "E2", "relative_intensity": null, "raman_active": true, "kinetic_energy": "N 52%, Si 48%", "motion": "stretches Si–N"}, {"frequency_cm-1": 815, "symmetry": "A1 (∥ c)", "relative_intensity": 0, "raman_active": true, "kinetic_energy": "N 95%", "motion": "stretches Si–N"}, {"frequency_cm-1": 877, "symmetry": "B2", "relative_intensity": null, "raman_active": false, "kinetic_energy": "N 72%, Si 28%", "motion": "stretches Si–N"}, {"frequency_cm-1": 878, "symmetry": "A2", "relative_intensity": null, "raman_active": false, "kinetic_energy": "N 73%, Si 27%", "motion": "stretches Si–N"}, {"frequency_cm-1": 889, "symmetry": "B1", "relative_intensity": null, "raman_active": false, "kinetic_energy": "N 80%, Si 20%", "motion": "stretches Si–N"}, {"frequency_cm-1": 908, "symmetry": "E2", "relative_intensity": null, "raman_active": true, "kinetic_energy": "N 78%, Si 22%", "motion": "stretches Si–N"}, {"frequency_cm-1": 920, "symmetry": "E1 (⊥ c)", "relative_intensity": 81, "raman_active": true, "kinetic_energy": "N 79%, Si 21%", "motion": "stretches Si–N"}, {"frequency_cm-1": 968, "symmetry": "E2", "relative_intensity": null, "raman_active": true, "kinetic_energy": "N 79%, Si 21%", "motion": "stretches Si–N"}, {"frequency_cm-1": 970, "symmetry": "E1 (⊥ c)", "relative_intensity": 18, "raman_active": true, "kinetic_energy": "N 77%, Si 23%", "motion": "stretches Si–N"}, {"frequency_cm-1": 1000, "symmetry": "A1 (∥ c)", "relative_intensity": 36, "raman_active": true, "kinetic_energy": "N 86%", "motion": "stretches Si–N"}, {"frequency_cm-1": 1057, "symmetry": "B1", "relative_intensity": null, "raman_active": false, "kinetic_energy": "N 77%, Si 23%", "motion": "stretches Si–N"}]}}, "ground_state": {"method": "r²SCAN", "program": "dft", "energy_above_hull_meV_per_atom": 6, "magnetic_order": "ferromagnetic", "kind_of_order_is_decided_in_this_method": false}, "notes_on_the_results": {"notes": ["The second strongest line, at 920 cm⁻¹, is 81% as strong as the strongest, so a small error could make them change places. No line or strength counts as a value, since the structure is unstable.", "The Born charges, as means over directions and each element's atoms, are 2.62 for Eu, 4.02 for Y, 3.22 for Si and −2.79 for N. A line's dipole needn't follow from the mean Born charges, since their principal values run from −3.24 to −2.19 for N.", "An imaginary frequency means that in r²SCAN the crystal would distort along that vibration. Moving the atoms along the vibration at 92i cm⁻¹ would lower the space group to P31c.", "The remaining notes are on the crystal's structure and ground state.", "The magnetic order is undecided, since the lowest states are too close to rank with confidence.", "The gap depends on the order: in r²SCAN and on the same k-points, another state, with opposed spins and no net moment, has a gap that is 0.07 eV wider."]}, "run_times": {"this_property": ["r²SCAN finite-difference Γ-point phonons with their ground state (26 atoms, 100 k-points, spin-polarised): 11 min on 16 vCPUs (Intel Xeon).", "r²SCAN single point with Berry-phase polarisation, 21 runs (26 atoms, 144 k-points, spin-polarised): 27 to 94 s each on 16 vCPUs, summing to 18 min.", "HSE06 single point (26 atoms, 48 k-points, spin-polarised): 2.7 min on 16 vCPUs (Intel Xeon).", "HSE06 DFPT permittivity and Born charges with their ground state (26 atoms, 48 k-points, further k-points of its own for the field's response, spin-polarised): 13 min on 32 vCPUs (Intel Xeon).", "Together these used 16 vCPU-hours."]}}